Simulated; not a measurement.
{"formula": "Sn(CH3)2(SCN)2", "space_group": "Pmmn", "property": "effective masses", "method": {"name": "r²SCAN+rVV10 without spin–orbit coupling or phonons, as the bare bands' conductivity masses, averaged over each edge's carriers at 300 K", "program": "The DFT code and BoltzTraP2 26.3.1"}, "notes": ["A carrier's mass is the harmonic mean over directions.", "The distance to the next band is the least at one k-point, among the states within 0.1 eV of the edge.", "Coordinates of k are in the reciprocal axes of the conventional cell.", "The remaining notes are on the crystal's structure and ground state.", "In a crystal of molecules, the gap in r²SCAN+rVV10 was typically 35 to 45% narrower than by G₀W₀ in our tests."], "caution": "Some of these results are doubtful; see the notes after them.", "structure": {"origin_choice": 2, "cell": {"a": 7.629, "b": 9.46, "c": 5.599}, "sites": [["Sn", "2a", 0.25, 0.25, 0.0573], ["C", "4e", 0.25, 0.0416, 0.5919], ["C", "4f", 0.5153, 0.25, 0.1633], ["N", "4e", 0.25, 0.0951, 0.7819], ["H", "4f", 0.5247, 0.25, 0.3573], ["H", "8g", 0.0751, 0.6549, 0.9097], ["S", "4e", 0.25, 0.535, 0.3363]], "relaxed_in": "r²SCAN+rVV10", "starting_structure": "a measured one from the Crystallography Open Database"}, "values": {"electron_mass_mₑ": 1.4, "electron_masses_by_direction_mₑ": {"along c": 0.81, "along b": 1.2, "along a": 7.8}, "electron_density_of_states_mass_mₑ": 1.8, "effective_density_of_conduction_states_at_300_K_per_cm3": 6.2e+19, "conduction_bottom_at": "zone-boundary point k = (0, 0, 0.5)", "distance_to_the_next_conduction_band_eV": 0.0, "hole_mass_mₑ": 3.9, "hole_masses_by_direction_mₑ": {"along c": 2.8, "along a": 3.3, "along b": 9.2}, "hole_density_of_states_mass_mₑ": 11, "effective_density_of_valence_states_at_300_K_per_cm3": 8.9e+20, "valence_top_at": "near k = (0, 0, 0.34)", "distance_to_the_next_valence_band_eV": 0.0}, "ground_state": {"method": "r²SCAN+rVV10", "program": "dft", "energy_above_hull_meV_per_atom": 285, "magnetic_order": "none"}, "notes_on_the_results": {"notes": ["The valence band comes within 0.02 eV of its top at the zone-boundary point k = (0, 0, 0.5) too.", "HSE06 puts the valence top at zone-boundary point k = (0.5, 0.5, 0.5), so the holes' masses may differ from these."], "on_the_method": {"known_error": "We have no test on crystals of molecules or on bands as narrow as its holes', whose masses depend strongly on the functional, and whose real carriers often hop as small polarons."}}, "run_times": {"this_property": ["r²SCAN+rVV10 single point with band energies, 5 runs (30 atoms, 24 k-points): from 13 s (bands at 36 k-points) to 47 s (bands at 320 k-points) on 16 vCPUs (Intel Xeon), summing to 2.0 min.", "r²SCAN+rVV10 single point with band energies (30 atoms, 24 k-points, bands at 1 k-point): 6 s on 4 vCPUs (AMD EPYC).", "BoltzTraP2, band interpolation and Boltzmann transport (30 atoms, 11 bands, 458 irreducible k-points): 9 s on 4 vCPUs (AMD EPYC).", "Together these used 33 vCPU-minutes."]}}